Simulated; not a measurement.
{"title": "Nb dissolved in Ni₃Si", "series": ["Guests in Ni₃Si, between the sites", "Guests in Ni₃Si, on the Ni site", "Guests in Ni₃Si, on the Si site", "Nb in silicides, between the sites", "Nb in silicides, on a metal's site", "Nb in silicides, on a non-metal's site"], "method": "Plane-wave PAW DFT in our DFT code, in a neutral periodic cell of the ideal crystal, of fixed size, at 0 K, with no zero-point energy or spin–orbit coupling. The learned potential PET-MAD-S 1.6 proposed starting structures, and gives none of the values. r²SCAN relaxed them with quicker settings: a 2×2×2 k-mesh, a smearing of 0.2 eV, coarser grids, larger cores for a host's late metals, and plane waves that fade out around 390 eV. r²SCAN's energies are single points at those structures, on a 7×7×7 mesh (interpolated from a coarser one) with that cutoff at 510 eV and a search for lower electronic and magnetic states, and are extrapolated from a smearing of 0.1 eV to none. PBEsol, RPBE and optB86b-vdW gave single points on the coarse mesh, with spin only where r²SCAN has moments and with those structures stretched to each one's own lattice, and take r²SCAN's correction for the mesh.", "definitions": "A solution energy is that of putting one guest atom in the crystal, and is positive where that costs energy. The guest comes from body-centred cubic Nb. A removed host atom goes to a reservoir at either of two limits. Each is where the host meets that pure element (face-centred cubic Ni; diamond-cubic Si) or, if that comes first, where the other element's vacancies cost nothing. Each method has its own limits, which are named as in r²SCAN. These are outer bounds, which ignore antisites, the host's other compounds and any that the guest would form. A relaxation volume is by how much the defect would swell a free crystal, from the cell's pressure. The strain energy is roughly what that swelling would take off the solution energy, and hasn't been taken off. A route's highest saddle includes the making of any vacancy, and so is its activation energy in equilibrium, along its easiest direction. Routes and sites that aren't listed aren't compared, and may be lower.", "known_errors": "These solution energies haven't been checked against measurements. Interstitials' barriers in compounds haven't been checked against measurements. In compounds, activation energies were on average 51% off the measured ones, and 9 of 10 were too high. That misses our mark for the values. In tests, a final mesh 1.6 times as dense moved 9 solution energies by 0.03 eV on average (0.9% of their size, and 0.06 eV at most). Cells of twice the size moved 15 solution energies by 0.05 eV on average (1.4% of their size, and 0.19 eV at most). VASP in our DFT code's place moved 9 solution energies by 0.01 eV on average (0.3% of their size, and 0.03 eV at most).", "doubts": ["Some of these results are doubtful; see the notes after them."], "host": {"name": "Ni₃Si", "structure": "Cu₃Au type", "space_group": "Pm-3m (221)", "r²SCAN lattice constants, Å": [3.464, 3.464, 3.464], "r²SCAN bulk modulus, GPa": 240, "supercell": "108 sites, at least 10.39 Å from their images", "formation energy, eV per atom": {"r²SCAN": -0.43, "PBEsol": -0.53, "RPBE": -0.43, "optB86b-vdW": -0.45}, "r²SCAN mean Bader charges, e": {"Ni": -0.16, "Si": 0.47}, "r²SCAN chemical potentials, in eV from the pure elements'": {"Ni-rich": {"Ni": 0.0, "Si": -1.74}, "Si-rich": {"Ni": -0.58, "Si": 0.0}}}, "sites": {"on the Ni site": {"solution energy, eV": {"against pure Ni": {"r²SCAN": 1.25, "PBEsol": 1.28, "RPBE": 1.01, "optB86b-vdW": 1.12}, "Ni-rich": {"r²SCAN": 1.25, "PBEsol": 1.28, "RPBE": 1.01, "optB86b-vdW": 1.12}, "Si-rich": {"r²SCAN": 0.67, "PBEsol": 0.58, "RPBE": 0.44, "optB86b-vdW": 0.52}}, "agreement": "r²SCAN, PBEsol, RPBE and optB86b-vdW put its value against pure Ni from 1.01 to 1.28 eV, a spread of 22% of r²SCAN's value.", "in r²SCAN": {"guest's nearest atoms' distances, Å": {"Ni": [2.5, 2.5, 2.5, 2.5, 2.5, 2.5, 2.5, 2.5], "Si": [2.64, 2.64, 2.64, 2.64]}, "guest's Bader charge, e": 1.18, "guest's Bader volume, Å³": 11.7, "guest's moment, μB": 0.0, "relaxation volume, Å³": 10.3, "those distances in the perfect crystal, Å": {"Si": [2.45, 2.45, 2.45, 2.45], "Ni": [2.45, 2.45, 2.45, 2.45, 2.45, 2.45, 2.45, 2.45]}, "guest's distance from the site, Å": 0.0, "largest move of a host atom, Å": 0.19, "strain energy of the fixed cell, eV": 0.07, "atoms around the guest (x y z from it, Å)": "Ni 0.00 -1.77 -1.77; Ni 1.77 0.00 -1.76; Ni -1.77 0.00 -1.76; Ni 0.00 -1.77 1.77; Ni 1.77 0.00 1.77; Ni -1.77 0.00 1.77; Ni 0.00 1.77 -1.76; Ni 0.00 1.77 1.77; Si 1.87 -1.87 0.00; Si -1.87 -1.87 0.00; Si 1.87 1.87 0.00; Si -1.87 1.87 0.00; Ni 0.00 -3.43 0.00; Ni 3.43 0.00 0.00; Ni -3.43 0.00 0.00; Ni 0.00 3.43 0.00; Ni 0.00 0.00 -3.46; Ni 0.00 0.00 3.47"}}, "on the Si site": {"solution energy, eV": {"against pure Si": {"r²SCAN": 1.08, "PBEsol": 1.2, "RPBE": 0.92, "optB86b-vdW": 0.9}, "Ni-rich": {"r²SCAN": -0.66, "PBEsol": -0.91, "RPBE": -0.79, "optB86b-vdW": -0.91}, "Si-rich": {"r²SCAN": 1.08, "PBEsol": 1.2, "RPBE": 0.92, "optB86b-vdW": 0.9}}, "agreement": "r²SCAN, PBEsol, RPBE and optB86b-vdW put its value against pure Si from 0.90 to 1.20 eV, a spread of 28% of r²SCAN's value.", "in r²SCAN": {"guest's nearest atoms' distances, Å": {"Ni": [2.5, 2.5, 2.5, 2.5, 2.5, 2.51, 2.51, 2.51, 2.51, 2.51, 2.51, 2.51]}, "guest's Bader charge, e": 1.29, "guest's Bader volume, Å³": 11.4, "guest's moment, μB": 0.0, "relaxation volume, Å³": 6.8, "those distances in the perfect crystal, Å": {"Ni": [2.45, 2.45, 2.45, 2.45, 2.45, 2.45, 2.45, 2.45, 2.45, 2.45, 2.45, 2.45]}, "guest's distance from the site, Å": 0.0, "largest move of a host atom, Å": 0.06, "strain energy of the fixed cell, eV": 0.03, "atoms around the guest (x y z from it, Å)": "Ni 1.77 0.00 -1.77; Ni 0.00 1.77 -1.77; Ni 1.77 1.77 0.00; Ni 0.00 1.77 1.77; Ni -1.77 1.77 0.00; Ni -1.77 0.00 -1.77; Ni 0.00 -1.77 -1.77; Ni 1.77 -1.77 0.00; Ni 1.77 0.00 1.77; Ni -1.77 0.00 1.77; Ni 0.00 -1.77 1.77; Ni -1.77 -1.77 0.00; Si 3.45 0.00 0.00; Si 0.00 3.45 0.00; Si 0.00 -3.45 0.00; Si 0.00 0.00 -3.45; Si -3.45 0.00 0.00; Si 0.00 0.00 3.45"}}, "added, as an interstitial": {"solution energy, eV": {"r²SCAN": 4.28, "PBEsol": 4.24, "RPBE": 3.56, "optB86b-vdW": 3.79}, "agreement": "r²SCAN, PBEsol, RPBE and optB86b-vdW put it from 3.56 to 4.28 eV, a spread of 17% of r²SCAN's value.", "in r²SCAN": {"form": "The guest is on a site of Ni, 0.19 Å from its centre. Empty or shared site: Ni (2.3 Å from the guest). An atom of Ni (2.5 Å from the guest) lies off the sites, 2.09 Å from an atom of Ni. An atom of Ni (2.5 Å from the guest) lies off the sites, 2.09 Å from an atom of Ni.", "guest's nearest atoms' distances, Å": {"Ni": [2.52, 2.52, 2.52, 2.52, 2.52, 2.58, 2.59, 2.59, 2.61, 3.22, 3.26], "Si": [2.66, 2.66, 2.68, 2.68]}, "guest's Bader charge, e": 1.3, "guest's Bader volume, Å³": 11.6, "guest's moment, μB": 0.0, "relaxation volume, Å³": 27.8, "atoms around the guest (x y z from it, Å)": "Ni -1.88 1.63 0.40; Ni 1.88 1.63 0.39; Ni 0.00 1.61 1.94; Ni -1.05 1.56 -1.69; Ni 1.04 1.56 -1.69; Ni 0.00 -1.97 -1.66; Ni -1.75 -1.91 0.09; Ni 1.75 -1.91 0.09; Ni 0.00 -1.86 1.83; Si 1.96 -0.41 -1.76; Si -1.96 -0.41 -1.76; Si -1.83 -0.17 1.95; Si 1.83 -0.17 1.95; Ni 0.00 3.22 0.02; Ni 0.00 -0.13 -3.26; Ni -3.46 -0.17 0.11; Ni 3.46 -0.18 0.11", "strain energy of the fixed cell, eV": 0.51}}}, "compared": {"Ni-rich": {"lowest of these sites": {"r²SCAN": "Si site", "PBEsol": "Si site", "RPBE": "Si site", "optB86b-vdW": "Si site"}, "each route's highest saddle over the guest on its lowest site, eV": {"as an interstitial": {"r²SCAN": 6.94, "PBEsol": 7.14, "RPBE": 6.08, "optB86b-vdW": 6.51}, "by Ni vacancies": {"r²SCAN": 4.18, "PBEsol": 4.59, "RPBE": 3.77, "optB86b-vdW": 4.18}}, "lowest of these routes": {"r²SCAN": "by Ni vacancies", "PBEsol": "by Ni vacancies", "RPBE": "by Ni vacancies", "optB86b-vdW": "by Ni vacancies"}}, "Si-rich": {"lowest of these sites": {"r²SCAN": "Ni site", "PBEsol": "Ni site", "RPBE": "Ni site", "optB86b-vdW": "Ni site"}, "each route's highest saddle over the guest on its lowest site, eV": {"as an interstitial": {"r²SCAN": 5.62, "PBEsol": 5.65, "RPBE": 4.85, "optB86b-vdW": 5.09}, "by Ni vacancies": {"r²SCAN": 1.7, "PBEsol": 1.69, "RPBE": 1.4, "optB86b-vdW": 1.55}}, "lowest of these routes": {"r²SCAN": "by Ni vacancies", "PBEsol": "by Ni vacancies", "RPBE": "by Ni vacancies", "optB86b-vdW": "by Ni vacancies"}}}, "notes_on_the_results": {"doubts": ["With the quicker settings r²SCAN also found a structure 0.13 eV under the lowest interstitial, in which the defect has come apart or disordered the host. It isn't counted.", "The route as an interstitial has doubts, which its own record lists.", "The route by Ni vacancies has doubts, which its own record lists."]}, "run_times": ["r²SCAN relaxation of the perfect supercell, in our DFT code (108 atoms): 38 s on 16 vCPUs (AMD EPYC).", "r²SCAN single points at the full cutoff, on the fine mesh with a search for lower electronic states, and on the coarse mesh, in our DFT code, 6 runs (108 to 109 atoms): 40 to 80 s each on one H100.", "single points in PBEsol, RPBE, optB86b-vdW, in our DFT code, 4 runs (108 to 109 atoms): 11 to 44 s each on one H100.", "relaxations of a reference crystal or molecule in each functional, in our DFT code, 8 runs (1 to 8 atoms): 6 to 20 s each on 8 vCPUs (AMD EPYC).", "a search for single sites' forms with the learned potential PET-MAD-S 1.6, which only proposes structures, 2 runs (108 atoms): 70 to 93 s each on 4 vCPUs (AMD EPYC).", "r²SCAN relaxations of one site, in our DFT code, 2 runs (108 atoms): 131 to 141 s each on 8 vCPUs (AMD EPYC 9755).", "a search for forms and paths with the learned potential PET-MAD-S 1.6, which only proposes structures (109 atoms): 6,135 s on 8 vCPUs (AMD EPYC).", "a stretch of the search for the lowest path, which is many r²SCAN relaxations and elastic bands, in our DFT code (109 atoms): 460 s on one H100."]}